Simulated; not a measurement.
{"formula": "ScGa3", "space_group": "Pm-3m", "property": "optical response and colour of a metal", "method": {"name": "r²SCAN", "program": "dft", "known_error": "In our tests on 21 metals, its reflectance near 633 nm missed the measured one by 4 percentage points in the median, but by 19 to 28 in copper, TiN and AuAl₂, and in an earlier test by 38 in VN."}, "notes": ["The spectrum is that of independent particles, without local fields or spin–orbit coupling. The free electrons' damping isn't calculated, but taken as 0.1 eV. The transitions between bands are smeared by 0.1 eV, and their lifetimes, which would smooth peaks and dips, are left out.", "A reflectance is a flat surface's at normal incidence, and the colour is that of its mirror reflection in daylight. They and ε are means over polarisations. The film is free-standing and has that mean ε, and the sunlight is AM1.5G. The sphere is far smaller than the wavelength, and a value for a range is a mean over photon energy.", "The lowest plasmon is taken as the first energy at which ε₁ rises through zero with an ε₂ under 2, or under 5 if that zero is sharp. The strongest peak of energy loss can lie far higher. Over 8 eV ε₁ often grazes zero, so the plasmon can be many eV wide, and another zero could have counted. Its energy hasn't been tested against measurement."], "structure": {"cell": {"a": 4.073}, "sites": [["Sc", "1a", 0, 0, 0], ["Ga", "3c", 0, 0.5, 0.5]], "relaxed_in": "r²SCAN", "starting_structure": "a measured one from the Crystallography Open Database"}, "values": {"unscreened_plasma_energy_of_free_electrons_eV": 7.04, "lowest_plasmon_eV": 14.62, "interband_onset_eV": null, "reflectance_percent": {"450 nm": 70, "550 nm": 70, "633 nm": 67, "650 nm": 67}, "permittivity_at_633_nm": {"ε1": -7.4, "ε2": 39}, "interband_ε2": {"0.5 eV": 26, "0.75 eV": 12, "1 eV": 13, "1.25 eV": 28, "1.5 eV": 45, "2 eV": 38, "3 eV": 14, "5 eV": 9.7}, "plasmonic_quality_−ε1/ε2_at_633_nm": 0.19, "colour_CIELAB": {"L*": 87, "a*": -3, "b*": -1, "C*": 3}, "sunlight_absorbed_by_an_opaque_piece_percent": 31, "daylight_through_a_10_nm_film_percent": 10, "absorption_of_a_small_sphere_in_water_um2_per_um3": {"400 to 700 nm": 9.3, "700 to 1350 nm": 3.9}, "mean_interband_ε2_from_800_to_2500_nm": 23}, "ground_state": {"method": "r²SCAN", "program": "dft", "energy_above_hull_meV_per_atom": 0, "magnetic_order": "none"}, "notes_on_the_results": {"notes": ["The mean ε₁ first rises through zero at 1.11 eV, but with an ε₂ of 20 that is too damped to count as a plasmon. The lowest zero that is sharp, or has little loss, is the plasmon at 14.62 eV.", "Up to 8 eV, the mean ε₂ of the transitions between bands has local peaks of 45 at 1.6 eV and 13 at 4.5 eV. It is already over 1 at 0.3 eV, the lowest energy that is looked at, so no onset is given. A clear window, in which it stays under 1 just above the plasmon, is looked for only where the plasmon lies under 5 eV.", "Between 0.5 and 5 eV, a small sphere of it in water absorbs with its most prominent peak at 1.07 eV, where its cross-section for each volume is 6.0 μm² per μm³ and ε is −4.3 + 19i. By 5 eV that cross-section has risen further, to 47. The sphere's plasmon needs ε₁ near −3.5 and a small ε₂."]}, "run_times": {"this_property": ["r²SCAN single point with independent-particle optics (4 atoms, 864 k-points, 26 empty bands): 53 s on 4 vCPUs (AMD EPYC)."]}}